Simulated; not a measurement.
{"series": "Loss of SiMe3 from Sb(SiMe3)Z2 as a radical, in the gas", "what_changes": "the ligand Z, which stays", "about": "These values are gathered from the members' own records, and the series may have further members that aren't given here. A pair of members is compared in the methods that have both. The methods disagree on it if two put it in opposite orders, each by more than any stated margin, and it's otherwise too close to tell if one is within that margin. Signs are counted likewise. A percentage is null where the mean size is within the margin. Agreement between methods doesn't show that they're right.", "quantities": [{"quantity": "the reaction's enthalpy at 298 K, in kJ/mol", "methods_and_checks": ["Single points, in Gaussian bases, on PBE0-D3(BJ) structures, with shared vibrational and spin–orbit terms. CCSD(T) is in a triple-zeta basis, with MP2's correction to quadruple zeta. A member may never have been made. The check that follows covers only the members that are marked as within it. On 36 measured main-group bond enthalpies (nearly all to H, halogens or alkyls, and none of them to Ga or In), ωB97M-V is off by a mean of 10 kJ/mol (3.1%), and passes the marks that were set beforehand."], "members": [{"member": "SbH2(SiMe3) (Z = H)", "note": "It's within the check.", "ωB97M-V": 257.7, "PBE0-D3(BJ)": 251.6, "r²SCAN-D4": 238.8, "ωB97M(2)": 261.4, "CCSD(T)": 256.2}, {"member": "SbMe2(SiMe3) (Z = Me)", "note": "It's within the check.", "ωB97M-V": 253.5, "PBE0-D3(BJ)": 246.1, "r²SCAN-D4": 232.4, "ωB97M(2)": 257.2, "CCSD(T)": 253.2}, {"member": "Sb(SiMe3)3 (Z = SiMe3, trimethylsilyl)", "note": "It's within the check.", "ωB97M-V": 272.9, "PBE0-D3(BJ)": 265.5, "r²SCAN-D4": 248.8, "ωB97M(2)": 276.5, "CCSD(T)": 271.9}, {"member": "Sb(SiMe3)Cl2 (Z = Cl)", "note": "It's within the check.", "ωB97M-V": 250.0, "PBE0-D3(BJ)": 242.6, "r²SCAN-D4": 228.4, "ωB97M(2)": 253.0, "CCSD(T)": 248.9}], "agreement": {"margin": 4.0, "all methods": {"on_each_member's_sign": {"agree": 4, "disagree": 0}, "on_each_pair's_order": {"agree": 4, "disagree": 0, "too_close_to_tell": 2}}, "PBE0-D3(BJ) against ωB97M-V": {"on_each_member's_sign": {"agree": 4, "disagree": 0}, "on_each_pair's_order": {"agree": 5, "disagree": 0, "too_close_to_tell": 1}, "mean_difference": -7.07, "mean_absolute_difference_as_percent_of_the_mean_size": 2.7, "mean_absolute_difference_in_changes_between_members_as_percent_of_their_mean_size": 5.3}, "r²SCAN-D4 against ωB97M-V": {"on_each_member's_sign": {"agree": 4, "disagree": 0}, "on_each_pair's_order": {"agree": 5, "disagree": 0, "too_close_to_tell": 1}, "mean_difference": -21.4, "mean_absolute_difference_as_percent_of_the_mean_size": 8.3, "mean_absolute_difference_in_changes_between_members_as_percent_of_their_mean_size": 22.1}, "ωB97M(2) against ωB97M-V": {"on_each_member's_sign": {"agree": 4, "disagree": 0}, "on_each_pair's_order": {"agree": 5, "disagree": 0, "too_close_to_tell": 1}, "mean_difference": 3.5, "mean_absolute_difference_as_percent_of_the_mean_size": 1.4, "mean_absolute_difference_in_changes_between_members_as_percent_of_their_mean_size": 3.0}, "CCSD(T) against ωB97M-V": {"on_each_member's_sign": {"agree": 4, "disagree": 0}, "on_each_pair's_order": {"agree": 4, "disagree": 0, "too_close_to_tell": 2}, "mean_difference": -0.975, "mean_absolute_difference_as_percent_of_the_mean_size": 0.4, "mean_absolute_difference_in_changes_between_members_as_percent_of_their_mean_size": 5.1}}}, {"quantity": "the length of the bond that breaks, in Å", "methods_and_checks": ["Relaxed in PBE0-D3(BJ), in the DFT code. On 33 measured gas-phase bond lengths, PBE0-D3(BJ) is off by a mean of 0.009 Å (0.5%), and passes the marks that were set beforehand."], "members": [{"member": "SbH2(SiMe3) (Z = H)", "PBE0-D3(BJ)": 2.587}, {"member": "SbMe2(SiMe3) (Z = Me)", "PBE0-D3(BJ)": 2.582}, {"member": "Sb(SiMe3)3 (Z = SiMe3, trimethylsilyl)", "PBE0-D3(BJ)": 2.568}, {"member": "Sb(SiMe3)Cl2 (Z = Cl)", "PBE0-D3(BJ)": 2.612}]}]}